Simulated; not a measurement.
{"molecule": "POF3", "what": "The cross section and rate for the ionisation of phosphoryl fluoride by electrons, with its polarisability, in the gas", "formula": "F3OP", "about": "Each species is calculated as one molecule in vacuum, in its lowest form found. Molecules are chosen to fill series, and some have never been made.", "series": ["The ions of MOF3, in the gas", "The ions of P(O)X3, in the gas", "The ions of POFₙ, in the gas"], "method": {"structure": "The lowest form found of the neutral, a singlet, from starts that the learned potential OrbMol-v2 proposed. It was relaxed in ωB97X-D3(BJ), in PySCF.", "cross_section": "The binary-encounter-Bethe (BEB) model of Kim and Rudd (Phys. Rev. A 50, 3954), a formula with no fitted constant, on the binding and kinetic energies of Hartree–Fock orbitals from PySCF 2.15.1. Those are in def2-TZVP. The level with the largest share (99%) of the orbital that ωB97X-D3(BJ)'s ion lacks is moved to ωB97M-V's vertical ionisation energy, as is any that lies above that, and the others keep Hartree–Fock's energies, which are often too deep. The rates depend strongly on those levels, so they're rougher than the peak. It's the total over all the ions that a collision gives, but leaves out excitation followed by autoionisation. Orbitals of like energies are listed together. Atoms beyond Ne have that basis uncontracted, and SBKJC core potentials, after Huo and Kim (Chem. Phys. Lett. 319, 576). Ionisation from those cores is left out.", "on_G₀W₀'s_levels": "The same sum, on ωB97X-D3(BJ)'s orbitals in that basis, with their binding energies from PySCF's G₀W₀ (density-fitted, by analytic continuation), and with no level moved. Each estimates a band of the photoelectron spectrum, without spin–orbit coupling, though beyond about 20 eV a real band often breaks up into satellites. Levels that DFT puts deeper than 40 eV only keep DFT's energies, and are marked so. A level's make-up is Löwdin's, in the free atoms' orbitals.", "dipole_and_polarisability": "ωB97M-V without its VV10 term, in PySCF, with all electrons in x2c-TZVPPall and diffuse functions. The polarisability is the electronic part alone, from the dipole in small static fields."}, "checks_against_measurements": ["On 13 measured peak cross sections of main-group molecules (etchants, CO2 and halides of Si, Ga, Ge and Sn), BEB on Hartree–Fock's levels is off by a mean of 1.54 Å² (20.6%), and it misses the limits that were set beforehand (20% in values, 50% in their differences, and 85% of those with the right sign). Its mean signed error is -9.8%, and its largest is 3.71 Å². Its differences between related molecules are 38% off, and 10 of the 11 that are clearly not zero have the right sign. On those 13, BEB on G₀W₀'s levels is off by 22.7%, and misses the limits too. On 7 more (alcohols, oxides of nitrogen and C2H2), which are too few to judge, the two are off by 12.5% and 20.6%, or 16.1% and 19.5% with a rough value for SiMe4.", "The rates, and the cross sections away from the peak, aren't checked.", "On 240 measured photoelectron bands up to 20 eV, of 50 small closed-shell molecules with no metal (matched in order), G₀W₀ is off by a mean of 0.24 eV (1.6%) and at most 1.0 eV, which passes the limit of 3% that was set beforehand. On 58 measured first bands of closed shells, many with heavy atoms, G₀W₀ is off by a mean of 0.15 eV (1.3%) and at most 0.5 eV, which passes the limit of 3% that was set beforehand. Radicals' aren't checked.", "On 16 measured polarisabilities (of hydrides, halides, three metallocenes and OsO4), ωB97M-V is off by a mean of 0.31 Å³ (3.6%), which passes the limit of 6% that was set beforehand, as do its trends. It had no case like this one, so this counts as unchecked."], "vertical_ionisation_energy_eV": {"ωB97M-V": 13.32, "PBE0-D3(BJ)": 13.24, "r²SCAN-D4": 13.13, "B2GP-PLYP-D3(BJ)": 13.44, "CCSD(T)": 13.49}, "Hartree–Fock_orbitals_[binding_eV,kinetic_eV,electrons]": [[14.7, 59.9, 4, "moved to the ionisation energy"], [17.3, 66.6, 2], [19.5, 91.3, 2], [20.0, 88.0, 4], [21.1, 81.9, 4], [21.9, 76.0, 2], [23.1, 75.0, 4], [25.8, 71.4, 2], [37.4, 70.0, 2], [46.1, 104.5, 4], [47.6, 91.8, 2], [559.8, 794.5, 2], [718.1, 1013.4, 6]], "BEB_cross_section_Å²": {"15 eV": 0.153, "20 eV": 0.666, "30 eV": 2.38, "50 eV": 4.57, "70 eV": 5.57, "100 eV": 6.07, "200 eV": 5.65, "500 eV": 3.76, "1000 eV": 2.41}, "its_peak": {"eV": 117, "Å²": 6.12}, "BEB_rate_coefficient_for_Maxwellian_electrons_m³_per_s": {"kT = 2 eV": {"value": 2e-17, "with_the_methods'_highest_and_lowest_ionisation_energies": [1.8e-17, 2.3e-17]}, "kT = 3 eV": {"value": 2.8e-16, "with_the_methods'_highest_and_lowest_ionisation_energies": [2.6e-16, 3e-16]}, "kT = 5 eV": {"value": 2.9e-15, "with_the_methods'_highest_and_lowest_ionisation_energies": [2.8e-15, 3e-15]}, "kT = 10 eV": {"value": 2.3e-14, "with_the_methods'_highest_and_lowest_ionisation_energies": [2.3e-14, 2.4e-14]}}, "on_G₀W₀'s_levels": {"G₀W₀_levels_[binding_eV,kinetic_eV,electrons,make-up]": [[13.5, 63.3, 4, "81% O 2p"], [15.7, 69.4, 2, "70% O 2p"], [17.2, 93.3, 2, "100% F 2p"], [17.8, 87.6, 4, "94% F 2p"], [18.9, 82.1, 4, "98% F 2p"], [19.5, 74.3, 2, "82% F 2p"], [21.0, 75.8, 4, "81% F 2p"], [23.4, 73.6, 2, "66% F 2p"], [32.4, 70.8, 2, "66% O 2s"], [39.9, 105.1, 4, "87% F 2s"], [41.5, 89.0, 2, "74% F 2s"], [523.2, 793.8, 2, "100% O 1s", "DFT's"], [676.1, 1012.8, 6, "100% F 1s", "DFT's"]], "BEB_cross_section_Å²": {"15 eV": 0.123, "20 eV": 0.837, "30 eV": 2.93, "50 eV": 5.36, "70 eV": 6.41, "100 eV": 6.91, "200 eV": 6.35, "500 eV": 4.19, "1000 eV": 2.67}, "its_peak": {"eV": 112, "Å²": 6.94}, "BEB_rate_coefficient_for_Maxwellian_electrons_m³_per_s": {"kT = 2 eV": 2.1e-17, "kT = 3 eV": 3.1e-16, "kT = 5 eV": 3.5e-15, "kT = 10 eV": 2.8e-14}, "agreement": "Its first level, at 13.53 eV, is 2% above ωB97M-V's vertical ionisation energy. Its peak is 13% above that on Hartree–Fock's levels, and its rate at kT = 3 eV is 13% above theirs."}, "in_ωB97M-V": {"dipole_moment_D": 1.88, "mean_polarisability_Å³": 3.9}, "atoms_in_ωB97X-D3(BJ)_Å": "P 0.000 0.000 0.000; O -0.701 -1.250 -0.122; F -0.842 1.282 -0.073; F 0.783 0.237 1.300; F 1.079 0.300 -1.050", "run_times": ["ωB97X-D3(BJ) relaxations of a neutral species, with its vibrations, and its single points in four functionals and with spin–orbit coupling, and its ions at that structure, its Hartree–Fock orbitals and its dipole in small fields, in PySCF (5 atoms): 182 s on 4 vCPUs (Intel Xeon).", "ωB97X-D3(BJ) single points of a neutral and its cation, with the neutral's Hartree–Fock orbitals and G0W0 levels, in PySCF (5 atoms): 35 s on 4 vCPUs (AMD EPYC)."]}